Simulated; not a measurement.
{"formula": "LaCr3(BO3)4", "space_group": "R32", "property": "phonon spectrum", "method": {"name": "harmonic phonons by finite displacements in r²SCAN+U", "program": "The DFT code for the forces and phonopy 4.13 for the interpolation, with our own scripts for the force constants and sums", "known_error": "In our tests of r²SCAN on magnetic insulators, mostly with a U, the highest optical frequency at Γ, without any longitudinal shift, was typically 1% from the measured one and at worst 35% (17 crystals), and the entropy, which lacks the spins' part, up to 22% too low (4)."}, "notes": ["The force constants are from frozen waves at 4 distinct wavevectors, on a superlattice that is at least 12 Å across.", "The LO–TO splitting is from Born charges and ε∞ found by perturbation theory with PBEsol+U, on the crystal as relaxed in PBEsol+U, with a U of 2.8 eV on Cr, so the longitudinal modes and the highest frequency are less sure than the rest.", "The optical frequencies at Γ are without the shift of the longitudinal modes.", "The sums over the modes are given whether or not the crystal survives to each temperature, and leave out anharmonicity, thermal expansion and the spins' part.", "An instability between the calculated wavevectors could be missed, as could a weak one to a uniform strain.", "The Debye temperature is that of a Debye spectrum with the same mean frequency, and can lie far from the usual one, which rests on the sound waves.", "The dispersion's lines are in the reciprocal axes of the conventional cell, and run from Γ up to the wave that doubles the primitive cell. A point with * is interpolated, which is least sure for the lowest branches, and can make a real mode imaginary. At ζ = 0 the longitudinal modes have their shift for that direction.", "Wavevectors q are in the reciprocal axes of the conventional cell. After ≡ comes the shortest equivalent one.", "The remaining notes are on the crystal's structure and ground state.", "In our tests on oxides, the gap in r²SCAN with a U missed measured ones by 0.5 eV on average, and was about as often too wide as too narrow.", "r²SCAN+U can choose the wrong magnetic order, or give one to a crystal that really has none."], "caution": "The crystal's structure or ground state is in some doubt; see the notes after the results.", "structure": {"cell": {"a": 9.561, "c": 7.587}, "sites": [["La", "3a", 0, 0, 0], ["Cr", "9d", 0.5567, 0, 0], ["B", "3b", 0, 0, 0.5], ["B", "9e", 0.4405, 0, 0.5], ["O", "9e", 0.586, 0, 0.5], ["O", "9e", 0.8552, 0, 0.5], ["O", "18f", 0.0308, 0.2197, 0.1887]], "relaxed_in": "r²SCAN+U (U = 1 eV on Cr)", "starting_structure": "a calculated one from the Alexandria database"}, "values": {"has_imaginary_modes": false, "highest_frequency_cm-1": 1429, "optical_frequencies_at_gamma_cm-1": [41, 93, 93, 191, 191, 202, 205, 208, 208, 224, 251, 254, 254, 282, 282, 288, 308, 308, 322, 331, 342, 342, 370, 370, 393, 424, 424, 424, 452, 452, 474, 474, 500, 596, 596, 637, 637, 647, 656, 677, 677, 684, 736, 736, 749, 958, 987, 987, 1005, 1187, 1187, 1207, 1207, 1208, 1326, 1343, 1343], "highest_longitudinal_frequency_at_gamma_cm-1": 1428, "frequencies_at_zone_boundary_cm-1": {"q = (1/2, 0, 1/2)": [53, 77, 115, 128, 136, 149, 162, 185, 194, 203, 223, 226, 242, 252, 256, 270, 280, 283, 290, 297, 320, 325, 345, 347, 358, 371, 388, 412, 416, 426, 432, 448, 451, 456, 477, 488, 596, 613, 628, 638, 640, 670, 676, 680, 718, 722, 745, 761, 958, 985, 994, 996, 1180, 1201, 1209, 1233, 1238, 1335, 1348, 1385], "q = (0, 1/2, 1) ≡ (1/2, 1/2, 0)": [61, 88, 116, 137, 157, 166, 177, 201, 202, 213, 236, 237, 249, 260, 262, 277, 279, 283, 286, 321, 327, 332, 336, 364, 378, 381, 388, 399, 408, 418, 428, 440, 444, 452, 457, 487, 607, 613, 625, 631, 644, 671, 675, 685, 689, 734, 749, 755, 961, 985, 986, 999, 1185, 1196, 1202, 1235, 1285, 1319, 1343, 1429], "q = (0, 0, 3/2) ≡ (0, 1, 1/2)": [101, 112, 112, 151, 151, 164, 164, 185, 225, 230, 240, 240, 255, 255, 279, 279, 310, 310, 315, 324, 324, 324, 338, 368, 381, 381, 387, 398, 412, 412, 418, 418, 440, 469, 475, 475, 612, 613, 613, 634, 634, 670, 679, 679, 707, 707, 751, 758, 960, 984, 992, 992, 1188, 1188, 1199, 1272, 1272, 1359, 1359, 1381]}, "dispersion_cm-1": {"(ζ, 0, 0)": {"ζ = 0": [0, 0, 0, 41, 93, 105, 191, 191, 202, 205, 208, 208, 224, 251, 254, 254, 282, 288, 288, 308, 308, 322, 331, 342, 345, 370, 373, 393, 424, 424, 425, 452, 465, 475, 500, 534, 596, 596, 637, 637, 647, 656, 677, 680, 684, 736, 739, 749, 958, 987, 988, 1005, 1187, 1204, 1207, 1208, 1255, 1326, 1343, 1428], "ζ = 3/4*": [85, 96, 106, 127, 158, 163, 185, 199, 205, 214, 230, 242, 251, 266, 270, 276, 278, 283, 298, 299, 313, 335, 337, 364, 371, 378, 379, 402, 407, 424, 429, 434, 451, 456, 467, 489, 598, 612, 623, 631, 646, 673, 679, 683, 689, 733, 744, 763, 959, 985, 989, 997, 1184, 1195, 1202, 1245, 1273, 1319, 1362, 1413], "ζ = 3/2": [61, 88, 116, 137, 157, 166, 177, 201, 202, 213, 236, 237, 249, 260, 262, 277, 279, 283, 286, 321, 327, 332, 336, 364, 378, 381, 388, 399, 408, 418, 428, 440, 444, 452, 457, 487, 607, 613, 625, 631, 644, 671, 675, 685, 689, 734, 749, 755, 961, 985, 986, 999, 1185, 1196, 1202, 1235, 1285, 1319, 1343, 1429]}, "(ζ, ζ, 0)": {"ζ = 0": [0, 0, 0, 41, 93, 105, 191, 191, 202, 205, 208, 208, 224, 251, 254, 254, 282, 288, 288, 308, 308, 322, 331, 342, 345, 370, 373, 393, 424, 424, 425, 452, 465, 475, 500, 534, 596, 596, 637, 637, 647, 656, 677, 680, 684, 736, 739, 749, 958, 987, 988, 1005, 1187, 1204, 1207, 1208, 1255, 1326, 1343, 1428], "ζ = 1/3*": [54, 81, 102, 125, 132, 165, 194, 199, 204, 208, 223, 234, 248, 251, 256, 273, 275, 287, 291, 313, 323, 326, 329, 359, 361, 376, 382, 400, 410, 422, 427, 446, 447, 458, 479, 497, 604, 610, 629, 633, 643, 667, 677, 684, 687, 735, 746, 753, 959, 986, 986, 1000, 1185, 1197, 1203, 1231, 1278, 1321, 1344, 1428], "ζ = 1/2": [61, 88, 116, 137, 157, 166, 177, 201, 202, 213, 236, 237, 249, 260, 262, 277, 279, 283, 286, 321, 327, 332, 336, 364, 378, 381, 388, 399, 408, 418, 428, 440, 444, 452, 457, 487, 607, 613, 625, 631, 644, 671, 675, 685, 689, 734, 749, 755, 961, 985, 986, 999, 1185, 1196, 1202, 1235, 1285, 1319, 1343, 1429]}, "(0, 0, ζ)": {"ζ = 0": [0, 0, 0, 65, 93, 93, 191, 191, 203, 205, 208, 208, 224, 254, 254, 261, 282, 282, 291, 308, 308, 322, 342, 342, 344, 370, 370, 398, 424, 424, 452, 452, 474, 475, 475, 500, 596, 596, 637, 637, 647, 657, 677, 677, 726, 736, 736, 784, 958, 987, 987, 1005, 1187, 1187, 1207, 1207, 1208, 1330, 1343, 1343], "ζ = 3/4*": [91, 107, 112, 114, 145, 173, 186, 188, 204, 212, 216, 225, 242, 261, 270, 274, 282, 284, 288, 295, 301, 344, 344, 350, 361, 368, 383, 404, 412, 433, 435, 437, 451, 462, 471, 478, 589, 616, 617, 631, 650, 677, 681, 681, 700, 736, 739, 777, 959, 983, 994, 994, 1186, 1188, 1204, 1230, 1262, 1318, 1365, 1391], "ζ = 3/2": [101, 112, 112, 151, 151, 164, 164, 185, 225, 230, 240, 240, 255, 255, 279, 279, 310, 310, 315, 324, 324, 324, 338, 368, 381, 381, 387, 398, 412, 412, 418, 418, 440, 469, 475, 475, 612, 613, 613, 634, 634, 670, 679, 679, 707, 707, 751, 758, 960, 984, 992, 992, 1188, 1188, 1199, 1272, 1272, 1359, 1359, 1381]}}, "density_of_states": {"bin_width_cm-1": 100, "percent_of_modes": [4, 10, 18, 14, 14, 1, 13, 6, 0, 6, 0, 3, 5, 4, 1]}, "mean_frequency_cm-1": 546, "mean_frequency_by_element_cm-1": {"La": 129, "Cr": 320, "B": 892, "O": 521}, "debye_temperature_of_the_mean_frequency_K": 1047, "widest_gap_cm-1": 175, "branch_groups": [{"branches": 36, "range_cm-1": [0, 534], "kinetic_energy_percent": {"O": 60, "Cr": 24}}, {"branches": 5, "range_cm-1": [588, 650], "kinetic_energy_percent": {"O": 87, "B": 11}}, {"branches": 7, "range_cm-1": [656, 784], "kinetic_energy_percent": {"O": 55, "B": 42}}, {"branches": 1, "range_cm-1": [958, 961], "kinetic_energy_percent": {"O": 98}}, {"branches": 3, "range_cm-1": [981, 1005], "kinetic_energy_percent": {"O": 98}}, {"branches": 5, "range_cm-1": [1180, 1285], "kinetic_energy_percent": {"B": 72, "O": 28}}, {"branches": 3, "range_cm-1": [1317, 1429], "kinetic_energy_percent": {"B": 72, "O": 28}}], "zero_point_energy_meV_per_atom": 101.5, "vibrational_free_energy_meV_per_atom": {"50 K": 101, "100 K": 101, "200 K": 95, "298 K": 84, "600 K": 20, "1000 K": -116}, "vibrational_entropy_J_per_K_mol_atoms": {"50 K": 0.6, "100 K": 2.7, "200 K": 8.3, "298 K": 13.7, "600 K": 26.5, "1000 K": 37.9}, "isochoric_heat_capacity_J_per_K_mol_atoms": {"50 K": 1.5, "100 K": 5.1, "200 K": 11.4, "298 K": 15.3, "600 K": 21.0, "1000 K": 23.3}, "isochoric_specific_heat_at_298_K_J_per_g_K": 0.578, "mean_on_site_force_constant_N_per_m": {"La": 201, "Cr": 371, "B": 606, "O": 348}, "rms_displacement_along_one_axis_at_298_K_Å": {"La": 0.079, "Cr": 0.058, "B": 0.068, "O": 0.081}, "rms_displacement_along_one_axis_at_0_K_Å": {"La": 0.035, "Cr": 0.036, "B": 0.05, "O": 0.055}, "rms_displacement_by_axis_at_298_K_Å": {"La": {"c": 0.081, "perpendicular to c": 0.077}, "Cr": {"c": 0.063, "perpendicular to c": 0.056}, "B": {"c": 0.076, "perpendicular to c": 0.064}, "O": {"c": 0.09, "perpendicular to c": 0.076}}}, "ground_state": {"method": "r²SCAN+U", "program": "dft", "energy_above_hull_meV_per_atom": 8, "magnetic_order": "ferromagnetic", "kind_of_order_is_decided_in_this_method": false}, "notes_on_the_results": {"notes": ["The zone's boundary is listed only where a wave doubles the cell. The softest mode there has 68% of its kinetic energy on La and 20% on O. La moves furthest.", "The forces are those of its calculated ferromagnetic order at 0 K.", "The remaining notes are on the crystal's structure and ground state.", "The magnetic order is undecided, since the lowest states are too close to rank with confidence.", "The gap depends on the order: in r²SCAN+U and on the same k-points, another state, with a net moment of 3.0 μB per formula unit, has a gap that is 0.26 eV wider."]}, "run_times": {"this_property": ["r²SCAN+U single point (20 atoms, 128 k-points, spin-polarised): 39 s on 4 vCPUs (AMD EPYC).", "r²SCAN+U single point, 101 runs (spin-polarised): from 17 s (20 atoms, 128 k-points) to 67 s (40 atoms, 4×4×4 k-mesh) on 16 vCPUs (AMD EPYC), summing to 76 min.", "PBEsol+U single point (20 atoms, 54 k-points, spin-polarised): 23 s on 4 vCPUs (Intel Xeon Platinum 8488C).", "PBEsol+U single point (20 atoms, 6×6×6 k-mesh, spin-polarised): 3 s on one H100 GPU.", "PBEsol+U relaxation (20 atoms, 54 k-points, spin-polarised, 6 steps): 4 s on one H100 GPU.", "PBEsol+U single point with band energies, 2 runs (20 atoms, 6×6×6 k-mesh, spin-polarised): 32 s (bands at 63 k-points) and 49 s (bands at 9 k-points) on 4 vCPUs.", "PBEsol+U DFPT permittivity and Born charges with their ground state (20 atoms, 100 k-points, spin-polarised): 59 s on one H100 GPU.", "phonopy, phonon spectrum and thermal properties from given force constants (20 atoms): 10 s on 4 vCPUs (Intel Xeon).", "phonopy, phonon density of states from given force constants (20 atoms): 5 s on 4 vCPUs (Intel Xeon).", "phonopy, phonon dispersion from given force constants (20 atoms): 3 s on 4 vCPUs (Intel Xeon).", "Together these used 20 vCPU-hours and 66 s of an H100."]}}